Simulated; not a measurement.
{"formula": "Dy2Ti2O7", "space_group": "Fd-3m", "property": "Raman spectrum", "method": {"name": "harmonic modes at Γ, from force constants, Born charges and Raman tensors by perturbation theory in r²SCAN, with Placzek's formula for a powder's areas at 532 nm and 300 K, off resonance", "program": "Our DFT code, with our own scripts for the modes, their symmetries and their areas", "known_error": "In our tests on 40 insulators, half of 110 measured Raman lines were met within 1.4%, and nine in ten within 7%; the line of largest area was the one that is measured strongest in 8 of 10 crystals (whose spectra we took from memory), and no efficiency was set against a measured one."}, "notes": ["Strongest means of largest area. Widths aren't calculated, and a narrow line may stand taller.", "Only a few kinds of bond are examined in naming a mode's motion, so it may also stretch others.", "Our tests of these vibrations against measurement had no crystal with a partly filled 4f shell in the core.", "The remaining notes are on the crystal's structure and ground state.", "A real form can lie above another if it is made at high pressure or temperature. DFT can also misrank two forms, as r²SCAN puts rutile above anatase, and hcp Co above bcc.", "Dy is calculated as trivalent, with its 4f electrons held in the core, so their moment and levels are left out. Its PAW file is pslibrary's, regenerated with an added f projector that was set by agreement with VASP.", "The gap in r²SCAN is usually too narrow, but the 4f levels that are left out, above all Pr's and Tb's, can really lie inside a wide gap, and make the real one narrower still."], "caution": "Some of these results are doubtful; see the notes after them.", "structure": {"origin_choice": 2, "cell": {"a": 10.085}, "sites": [["Dy", "16c", 0, 0, 0], ["Ti", "16d", 0.5, 0.5, 0.5], ["O", "8a", 0.125, 0.125, 0.125], ["O", "48f", 0.4199, 0.125, 0.125]], "relaxed_in": "r²SCAN", "starting_structure": "a calculated one from the Materials Project"}, "values": {"lines_allowed_by_symmetry": 6, "strongest_line_cm-1": 313, "strongest_line_percent_of_area": 62, "strongest_line_efficiency_1e-9_per_cm_per_sr": 630, "total_efficiency_1e-9_per_cm_per_sr": 1000, "lines": [{"frequency_cm-1": 313, "symmetry": "T2g", "area_percent_of_strongest": 100, "kinetic_energy_and_motion": "O 100%"}, {"frequency_cm-1": 332, "symmetry": "Eg", "area_percent_of_strongest": 22, "kinetic_energy_and_motion": "O 100%"}, {"frequency_cm-1": 453, "symmetry": "T2g", "area_percent_of_strongest": 2, "kinetic_energy_and_motion": "O 100%"}, {"frequency_cm-1": 511, "symmetry": "A1g", "area_percent_of_strongest": 36, "kinetic_energy_and_motion": "O 100%"}, {"frequency_cm-1": 587, "symmetry": "T2g", "area_percent_of_strongest": "<1", "kinetic_energy_and_motion": "O 100%"}, {"frequency_cm-1": 786, "symmetry": "T2g", "area_percent_of_strongest": "<1", "kinetic_energy_and_motion": "O 100%; stretches Ti–O"}], "optical_modes_by_where_symmetry_allows_them": {"Raman": "A1g + Eg + 4T2g", "infrared": "7T1u", "neither Raman nor infrared": "3A2u + 3Eu + 2T1g + 4T2u"}, "mean_electronic_permittivity": 5.42}, "measured": ["Measured: electronic permittivity 5 (parameter of oscillator fit to infrared reflectivity)."], "ground_state": {"method": "r²SCAN", "program": "our DFT code", "energy_above_hull_meV_per_atom": 14, "magnetic_order_without_4f_moments": "none"}, "notes_on_the_results": {"notes": ["For the three strongest lines, the sites with at least 15% of the kinetic energy are: O2 (99%) in the T2g line at 313 cm⁻¹; O2 (100%) in the A1g line at 511 cm⁻¹; O2 (100%) in the Eg line at 332 cm⁻¹. An element's sites are numbered in the structure's order.", "The lowest frequency is too near zero to tell whether the crystal would distort, since for such a vibration a real one under 20 cm⁻¹ can't be told from an imaginary one.", "A separate calculation of its harmonic spectrum, by frozen waves, found no imaginary mode at its own wavevectors.", "The remaining notes are on the crystal's structure and ground state.", "The crystal lies 14 meV per atom above another structure of this formula, one from the Materials Project in space group P2_1."]}, "run_times": {"this_property": ["Our DFT code, r²SCAN DFPT Γ-point phonons, permittivity and Born charges with their ground state (22 atoms, 4×4×4 k-mesh, 6×6×6 k-mesh for the field's response in a reduced basis): 7.1 min on 16 vCPUs (AMD EPYC).", "Our DFT code, r²SCAN DFPT Raman tensors and χ⁽²⁾ with their ground state (22 atoms, 3×3×3 k-mesh, 6×6×6 k-mesh for the field's response in a reduced basis): 21 min on 16 vCPUs (Intel Xeon).", "Together these used 7.6 vCPU-hours."]}}